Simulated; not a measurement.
{"formula": "Rb6PbF12", "space_group": "R-3", "property": "orbital make-up of the electronic states", "method": {"name": "r²SCAN, with Löwdin's projections of the states", "program": "our DFT code", "known_error": "In our tests on 61 crystals, our DFT code and VASP agreed within 0.05 eV on a centre and 1 point on a share nine times in ten, but another choice of orbitals often changes a share by 10 to 60% of itself, and typically moves a centre by 0.1 eV, or by 0.3 for an early metal's d and 0.7 for a metal's p."}, "notes": ["Our DFT code projects the states on free atoms' orbitals, made orthogonal by Löwdin's method, and our own script averages over energy, so counts and shares are approximate.", "A shell's centre is the mean energy of the middle 80% of its filled states, over all its element's atoms, and its marks are the means around their 10% and 90% points. Its count includes its share of the bonds, so a formally empty shell has one too.", "What a shell has below the lowest energy that is counted, as in the 2s bands of N, O and F, is left out, so its count can be short.", "Energies are from the Fermi level, and states are counted down to −12 eV, or −17 for Rb 4p and Pb 6s. A shell may have gaps between its marks, so its centre is a mean and needn't be a level. Weight in a distant band can pull a mark far out, and the centre too.", "Densities of states are of both spins, and are converged to about 5%, except beside narrow peaks and in dips. Those at the Fermi level are averaged over about 0.1 eV, so beside a steep edge they take in its tail.", "The empty d shell of Rb isn't projected on, though those of Ca, Sr and Ba are. So the other atoms' figures take in part of that weight, and can read up to about a fifth higher than they would beside one of those three.", "The rest of the states lies in shells that aren't named, such as most elements' outer s, or in no orbital, as between the atoms. Most metals' empty p shells aren't projected on, so their neighbours' counts and shares take in part of that weight.", "These states are calculated without spin–orbit coupling, which would split Pb 6p and Rb 4p.", "The remaining notes are on the crystal's structure and ground state.", "r²SCAN can give a metal moments that are too large, or that the real one lacks, and can choose the wrong order."], "caution": "The crystal's structure or ground state is in some doubt; see the notes after the results.", "structure": {"cell": {"a": 11.662, "c": 10.882}, "sites": [["Rb", "18f", 0.0749, 0.2645, 0.6488], ["Pb", "3a", 0, 0, 0], ["F", "18f", 0.0441, 0.1666, 0.8956], ["F", "18f", 0.0737, 0.2551, 0.3917]], "relaxed_in": "r²SCAN", "starting_structure": "a calculated one from the Alexandria database"}, "values": {"filled_shells": {"Rb 4p": {"electrons_per_atom": 6.0, "centre_eV": -7.97, "lower_mark_eV": -8.1, "upper_mark_eV": -7.8}, "Pb 6s": {"electrons_per_atom": 0.8, "centre_eV": -7.52, "lower_mark_eV": -8.2, "upper_mark_eV": -7.4}, "Pb 6p": {"electrons_per_atom": 0.7, "centre_eV": -4.37, "lower_mark_eV": -4.5, "upper_mark_eV": -3.8}, "F 2p": {"electrons_per_atom": 5.6, "centre_eV": -2.3, "lower_mark_eV": -3.9, "upper_mark_eV": -1.4}}, "states_at_the_fermi_level_per_eV_per_atom": 0.77, "mean_states_per_eV_per_atom_in_ranges_from_the_fermi_level": {"−1.5 to 0 eV": 0.37, "−0.3 to 0 eV": 0.18, "0 to 0.3 eV": 0.35, "0 to 1.5 eV": 0.07}, "shares_at_the_fermi_level_percent": {"F 2p": 97, "the rest": 3}, "states_at_the_fermi_level_per_eV_per_atom_of_its_element": {"Pb 6s": 0.0, "Pb 6p": 0.0, "F 2p": 1.18}}, "ground_state": {"method": "r²SCAN", "program": "our DFT code", "energy_above_hull_meV_per_atom": 66, "magnetic_order": "ferromagnetic", "kind_of_order_is_decided_in_this_method": false}, "notes_on_the_results": {"notes": ["Within 1.5 eV of the Fermi level the density of states, per eV and atom and averaged over about 0.1 eV, is highest (2.36) at the lower end of that range. Within 1.5 eV of the Fermi level it is lowest (0.000) at +1.30 eV.", "The remaining notes are on the crystal's structure and ground state.", "The magnetic order is undecided, since the lowest states are too close to rank with confidence.", "The ground state's Fermi level lies less than 0.1 eV above a gap of about 1.1 eV, with 1 electron between them for every 19 atoms, and less than 0.1 eV below a gap of about 2.5 eV, with 2 holes between them for every 19 atoms. The crystal's carriers and moments are those of holes in its anions' p bands. A functional without exact exchange spreads such holes too far, and so can a hybrid on the same symmetric structure. A real crystal would probably trap them, on single anions or in bonds between two, and not be a magnetic metal."]}, "run_times": {"this_property": ["Our DFT code, r²SCAN single point with density of states (19 atoms, 5×5×5 k-mesh, 9×9×9 k-mesh for the density of states, spin-polarised): 84 s on 16 vCPUs (AMD EPYC)."]}}